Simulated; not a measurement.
{"formula": "Li2MnTiO4", "space_group": "I-4m2", "property": "effective masses", "method": {"name": "r²SCAN+U without spin–orbit coupling or phonons, as the bare bands' conductivity masses, averaged over each edge's carriers at 300 K", "program": "The DFT code and BoltzTraP2 26.3.1"}, "notes": ["A carrier's mass is the harmonic mean over directions.", "The distance to the next band is the least at one k-point, among the states within 0.1 eV of the edge.", "The masses are averaged over magnetic domains.", "The moments are held in their order, which a real crystal may have lost at 300 K. Another order, even of nearly the same energy, can halve or double a heavy mass.", "Values are capped at 50 mₑ. A heavier mass is only rough, and the interpolation's noise can make it far too light.", "These masses can depend strongly on the U, and with the same U two codes differed by a quarter in one of our tests. Real carriers in such a crystal may hop as small polarons, which are left out.", "The remaining notes are on the crystal's structure and ground state.", "In our tests on oxides of divalent Mn or Ni, the gap in r²SCAN with a U was mostly too narrow, by up to 1.8 eV.", "r²SCAN+U can choose the wrong magnetic order, or give one to a crystal that really has none."], "caution": "Some of these results are doubtful; see the notes after them.", "structure": {"cell": {"a": 4.048, "c": 9.369}, "sites": [["Li", "2a", 0, 0, 0], ["Li", "2c", 0, 0.5, 0.25], ["Mn", "2b", 0, 0, 0.5], ["Ti", "2d", 0, 0.5, 0.75], ["O", "4e", 0, 0, 0.2514], ["O", "4f", 0, 0.5, 0.5441]], "relaxed_in": "r²SCAN+U (U = 1.7 eV on Mn and 1.4 eV on Ti)", "starting_structure": "a calculated one from the Materials Project"}, "values": {"electron_mass_mₑ": 0.95, "electron_masses_by_direction_mₑ": {"in the ab plane": 0.63, "along c": "over 50"}, "electron_density_of_states_mass_mₑ": 2.9, "effective_density_of_conduction_states_at_300_K_per_cm3": 1.3e+20, "distance_to_the_next_conduction_band_of_its_spin_eV": 0.86, "hole_mass_mₑ": 6.7, "hole_masses_by_direction_mₑ": {"in the ab plane": 5.3, "along c": 13}, "hole_density_of_states_mass_mₑ": 5.6, "effective_density_of_valence_states_at_300_K_per_cm3": 3.4e+20, "distance_to_the_next_valence_band_of_its_spin_eV": 0.68}, "ground_state": {"method": "r²SCAN+U", "program": "dft", "energy_above_hull_meV_per_atom": 57, "magnetic_order": "antiferromagnetic"}, "notes_on_the_results": {"notes": ["Electrons: 0.63 mₑ in the ab plane and 2300 along c, with a harmonic mean of 0.95. Their density-of-states mass, with all bands and valleys, is 2.95 mₑ. At the edge's own wavevector, the next band of its spin lies 1.05 eV higher. Among the states within 0.1 eV of the edge, that vertical distance falls to about 0.86 eV.", "The gap of these bands, 0.56 eV, is well under HSE06's, 1.35, but HSE06 can overstate the gaps of such compounds, so either may be the nearer.", "The real crystal may be a metal, without these band edges.", "The magnetic cell is twice as large as the crystal's primitive cell. That folds the bands, so the next band can be the same one, brought from another wavevector."], "on_the_method": {"known_error": "We have no test on magnets or on bands as narrow as its holes', whose masses depend strongly on the functional and the U, and whose real carriers often hop as small polarons."}}, "run_times": {"this_property": ["r²SCAN+U single point with band energies, 5 runs (16 atoms, 240 k-points, spin-polarised): from 13 s (bands at 60 k-points) to 63 s (bands at 320 k-points) on 16 vCPUs, summing to 2.6 min.", "BoltzTraP2, band interpolation and Boltzmann transport (16 atoms, 4 bands, 434 irreducible k-points): 5 s on 4 vCPUs (AMD EPYC).", "Together these used 43 vCPU-minutes."]}}